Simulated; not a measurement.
{"formula": "SnSe2", "space_group": "P-3m1", "property": "point defect", "of": {"defect": "Nb on Sn's site"}, "method": {"name": "DD-RSH-CAM supercell at one k-point, with the atoms held where r²SCAN+rVV10 left them after a search in PBEsol, and corrected for its size, with a higher spin's energy counted from its closed shell's by a second code", "program": "VASP 6.6.1, with our DFT code for the band gap and the permittivities, our DFT code for the energy of a higher spin against its closed shell, and pydefect 0.10.1 for the correction", "known_error": "Seventeen donors' levels were 0.19 eV from measured ones on average, but the six deeper than 0.1 eV were 0.4 off and the worst 1.7. None of those checks against measurement had a state whose energy was counted from its closed shell's by a second code, as one is here."}, "notes": ["Charges from +1 to −1 were calculated, in a supercell of 54 atoms whose images lie 11.5 Å apart. There, at one mean-value k-point, away from Γ, VASP relaxed nine defect structures with PBEsol, and then, with r²SCAN+rVV10, the best at each charge that the defect held. A relaxation stops, often at its first step in the second functional, once it is predicted to gain under 4 meV more in the first or 8 meV in the second, and that gain is counted. One that runs out of steps may have up to 50 meV left. The size correction (after Kumagai and Oba) uses a static permittivity of 8 to 21 by axis.", "Where Nb has a partly filled d or f shell, its levels are less sure, since its structures and spins are r²SCAN's, and a hybrid too can misplace such a shell."], "caution": "The crystal's structure or ground state is in some doubt; see the notes after the results.", "values": {"host_band_gap_eV": 1.45, "stable_charges": [1, 0, -1], "transition_levels": [{"charges": "+1/0", "above_valence_band_eV": 0.69, "below_conduction_band_eV": 0.76}, {"charges": "0/-1", "above_valence_band_eV": 1.27, "below_conduction_band_eV": 0.18}]}, "structure": {"cell": {"a": 3.825, "c": 6.232}, "sites": [["Sn", "1a", 0, 0, 0], ["Se", "2d", "1/3", "2/3", 0.2529]], "relaxed_in": "r²SCAN+rVV10", "starting_structure": "a measured one from the Crystallography Open Database"}, "ground_state": {"method": "r²SCAN+rVV10", "program": "our DFT code", "energy_above_hull_meV_per_atom": 0, "magnetic_order": "none"}, "notes_on_the_results": {"notes": ["VASP then ran DD-RSH-CAM on four of the defect's structures and on the perfect cell, with the atoms held. Those are the states that were stable in r²SCAN or might become so, and the hybrid hasn't tested any other charge. The valence-band top is the perfect cell's highest level, moved by r²SCAN's step from its k-point to the true top, and the gap of 1.4 eV is DD-RSH-CAM's by our DFT code. These values leave out spin–orbit coupling. DD-RSH-CAM's share of exact exchange falls from 100% at short range to 11% at long range, which is the inverse of the crystal's electronic permittivity, and is half way between at 0.4 Å.", "As the Fermi level rises through the gap, the defect's charge goes from +1 to 0, then −1. (+1/0) lies 0.69 eV above the valence-band top and 0.76 eV below the conduction-band bottom. (0/−1) lies 1.27 eV above the valence-band top and 0.18 eV below the conduction-band bottom.", "At a charge of +1, it has 6 Se at 2.45 to 2.84 Å, where Sn had 6 Se at 2.71 Å, and lies 0.6 Å off the site. At a charge of 0, with one unpaired electron and 62% of the atoms' spin on one Nb, it has 6 Se at 2.49 to 2.79 Å, where Sn had 6 Se at 2.71 Å, and lies 0.4 Å off the site. At a charge of −1, with two unpaired electrons and 61% of the atoms' spin on one Nb, it has 6 Se at 2.60 to 2.69 Å, where Sn had 6 Se at 2.71 Å.", "Where a closed shell's last filled and first empty orbitals lay close in energy and were at least partly localised, our DFT code relaxed it in r²SCAN+rVV10 both without spin and as a triplet. For the charge of −1, where they lay 0.32 eV apart, the triplet was then relaxed in VASP too, and there it lies 0.06 eV lower than the closed shell, and so takes its place. So the spin at −1 is unsure in r²SCAN+rVV10. Our DFT code then ran DD-RSH-CAM on both spins, each held at its own structure in r²SCAN+rVV10. The higher spin's energy is VASP's for the closed shell plus our DFT code's difference, and its atoms' spins are our DFT code's, by Hirshfeld's partition. In DD-RSH-CAM the triplet at −1 is 0.25 eV lower than the closed shell, and takes its place. No state with opposed spins and no net moment was sought.", "Each charge's spin was chosen in PBEsol, unless a triplet was run as above, and at a k-point that splits degenerate levels, so a higher one may be the true one. Only the nearest neighbours are listed, so longer bonds may be left out.", "The remaining notes are on the crystal's structure and ground state.", "At its size, the gap in r²SCAN+rVV10 is typically 20 to 40% too narrow, by our tests, and can be under half the real one."]}, "run_times": {"this_property": ["Our DFT code, r²SCAN DFPT permittivity and Born charges with their ground state (3 atoms, 320 k-points, 320-point k-mesh for the density and further k-points of its own for the field's response): 39 s on 4 vCPUs (Intel Xeon 6975P-C).", "Our DFT code, RPA@r²SCAN dielectric matrix at one q-point with its ground state (3 atoms, 9 k-points, 709 empty bands, 150 eV screening cutoff): 5 s on 4 vCPUs (AMD EPYC).", "Our DFT code, DD-RSH-CAM single point (3 atoms, 240 k-points): 29 s on 16 vCPUs (Intel Xeon).", "Our DFT code, DD-RSH-CAM's screened stand-in single point with band energies (3 atoms, 240 k-points, bands at 5 k-points): 48 s on 16 vCPUs (AMD EPYC).", "Our DFT code, r²SCAN single point, 2 runs (3 atoms): 4 s (144 k-points) and 5 s (576 k-points) on 4 vCPUs (AMD EPYC).", "Our DFT code, r²SCAN single point with band energies, 4 runs (3 atoms): from 4 s (320 k-points, bands at 36 k-points) to 6 s (320 k-points, bands at 192 k-points) on 4 vCPUs (AMD EPYC), summing to 19 s.", "Our DFT code, HSE06 single point with band energies (3 atoms, 240 k-points, bands at 5 k-points): 42 s on 16 vCPUs (AMD EPYC).", "Our DFT code, r²SCAN DFPT Γ-point phonons, permittivity and Born charges with their ground state (3 atoms, 320 k-points, 320-point k-mesh for the density and further k-points of its own for the field's response): 48 s on 4 vCPUs (AMD EPYC).", "pydefect, finite-size charge corrections, 21 runs: 2 to 3 s each on 4 vCPUs (AMD EPYC), summing to 51 s.", "Our DFT code, r²SCAN+rVV10 relaxation of a supercell's atoms, to compare its spins, 2 runs (54 atoms, 1 k-point): 95 s (4 steps) and 6.6 min (spin-polarised, 7 steps) on 4 vCPUs (Intel Xeon).", "Our DFT code, DD-RSH-CAM single point of a supercell, to compare its spins, 2 runs (54 atoms, 1 k-point): 3.6 min and 5.9 min (spin-polarised) on 4 vCPUs (Intel Xeon).", "Its runs, timed or not, include those on the perfect crystal, and the semilocal search for the defect's structures."]}}